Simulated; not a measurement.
{"formula": "PtVO4", "space_group": "I4_1md", "property": "surface energy and band edges", "of": {"face": "(1 0 0)", "termination": "O, with PtVO2 at 1.23 Å beneath it as cut"}, "method": {"name": "r²SCAN on a slab, with HSE06 for the band edges that are marked so", "program": "dft", "known_error": "Magnets with a gap are untested, and on ten faces of other crystals ionisation energies were on average 0.8 eV too low in r²SCAN and 0.4 eV off in HSE06, and up to 1.7 and 1.1 too low."}, "notes": ["The slab was started in the crystal's magnetic order, and no other was tried at the face.", "The moments are sizes, for each element's outermost atoms, however deep those lie. Each is within a sphere whose radius is about 0.4 of its atom's shortest bond, so a change in that bond at the face changes the value by that alone.", "The cut breaks 5.1 Pt–O (1.98 Å) and 5.1 V–O (1.93 Å) bonds per nm², for the two new faces together.", "The slab's atoms weren't shaken in DFT, so any distortion that orders the orbitals at the face may have been missed. In our tests with a U on six faces whose ions have a choice of orbitals, shaking lowered two surface energies, by 12 and 23%.", "The slab is bare and stoichiometric. A learned potential (PET-OMat) chose its cut and starting positions, from which r²SCAN relaxed it, with its middle held. A reconstruction may have been missed.", "The values leave out spin–orbit coupling.", "The remaining notes are on the crystal's structure and ground state.", "r²SCAN can choose the wrong magnetic order, or give one to a crystal that really has none."], "caution": "The crystal's structure or ground state is in some doubt; see the notes after the results.", "values": {"surface_energy_J_per_m2": 0.81, "ionisation_energy_eV": 6.22, "electron_affinity_eV": 5.52, "ionisation_energy_hse06_eV": 6.97, "electron_affinity_hse06_eV": 4.89, "gap_at_face_eV": 0.7, "tensile_surface_stress_averaged_over_directions_N_per_m": 2.4, "outer_atoms_move_out_from_slab_middle_A": {"O": {"least": -0.06, "greatest": 0.11}}, "moment_within_spheres_of_topmost_atoms_μB": {"V": {"least": 0, "greatest": 0.74}}, "their_moment_within_spheres_in_the_crystal_μB": {"V": 0.83}}, "structure": {"cell": {"a": 6.37, "c": 6.118}, "sites": [["Pt", "4a", 0, 0, 0], ["V", "4a", 0, 0, 0.4966], ["O", "8b", 0, 0.3026, 0.5043], ["O", "8b", 0, 0.3102, 0.9894]], "relaxed_in": "r²SCAN", "starting_structure": "a calculated one from the Open Quantum Materials Database", "slab": {"atoms": 144, "thickness_A": 19.1, "surface_cell": {"a": 8.83, "b": 8.83, "gamma": 92.3}}}, "ground_state": {"method": "r²SCAN", "program": "dft", "energy_above_hull_meV_per_atom": 37, "magnetic_order": "antiferromagnetic"}, "notes_on_the_results": {"notes": ["The remaining notes are on the crystal's structure and ground state.", "Without a U, the gap in r²SCAN of a compound with moments on an open d shell can be several times too narrow."]}, "run_times": {"this_property": ["The learned potential PET-OMat, first guess at the structure, which DFT may not use (24 atoms): 10 s on 4 vCPUs (AMD EPYC).", "The learned potential PET-OMat, screening and relaxations of candidate slabs, 4 runs: from 1.9 min (at most 96 atoms, 1 face) to 5.6 min (at most 96 atoms, 8 faces) on 16 vCPUs, summing to 16 min.", "r²SCAN relaxation in a fixed cell, 8 runs (spin-polarised, cell with vacuum): from 89 s (96 atoms, 9 k-points, 7 steps) to 12 min (96 atoms, 15 k-points, 10 steps) on 16 vCPUs, summing to 43 min.", "r²SCAN relaxation in a fixed cell, 2 runs (144 atoms, spin-polarised, cell with vacuum): 7.3 min (30 k-points, 8 steps) and 14 min (28 k-points, 7 steps) on 32 vCPUs (AMD EPYC).", "r²SCAN single point, 20 runs (spin-polarised): from 29 s (24 atoms, 144 k-points) to 21 min (144 atoms, 63 k-points, cell with vacuum) on 16 vCPUs, summing to 99 min.", "r²SCAN single point, 2 runs (144 atoms, 60 k-points, spin-polarised, cell with vacuum): 18 to 22 min each on 32 vCPUs (Intel Xeon).", "r²SCAN single point with band energies, 4 runs (spin-polarised): from 11 s (24 atoms, 108 k-points, bands at 1 k-point) to 15 min (144 atoms, 63 k-points, bands at 16 k-points, cell with vacuum) on 16 vCPUs (AMD EPYC), summing to 30 min.", "r²SCAN single point with band energies (24 atoms, 30 k-points, bands at 1 k-point, spin-polarised): 49 s on 4 vCPUs (Intel Xeon).", "r²SCAN single point with band energies (144 atoms, 60 k-points, bands at 22 k-points, spin-polarised, cell with vacuum): 24 min on 32 vCPUs (Intel Xeon).", "HSE06 single point with band energies (24 atoms, 30 k-points, bands at 4 k-points, spin-polarised): 62 s on 16 vCPUs (AMD EPYC).", "HSE06 single point, 3 runs (spin-polarised, cell with vacuum): from 4.3 min (96 atoms, 4 k-points) to 24 min (96 atoms, 8 k-points) on 16 vCPUs, summing to 36 min.", "HSE06 single point (96 atoms, 12 k-points, spin-polarised, cell with vacuum): 12 min on 32 vCPUs (AMD EPYC).", "Together these used 112 vCPU-hours.", "These runs were for 4 cuts of its faces together."]}}